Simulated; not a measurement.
{"property": "XPS core-level shifts at a defect", "host": "rock-salt MgO", "formula": "MgO", "space_group": "Fm-3m", "defect": "Pd on a site of Mg", "symbol": "Pd_Mg(+2)", "charge": 2, "series": ["Core-level shifts of the host's atoms around a guest on a site of Mg in rock-salt MgO"], "method": "Every value is calculated by DFT, and not measured, in the plane-wave PAW program VASP 6.6.1. The cell has 160 sites, on a lattice from r²SCAN in our DFT code, with one mean-value k-point, a cutoff of 410 eV and the PAW files Mg_GW, O and Pd. The start is the lowest state of this charge in an earlier search of many sites, shapes and spins, in r²SCAN and HSE06. Its relaxation is in the meta-GGA r²SCAN, as a closed shell. That state's bonds, charges and core levels are used to choose at most three atoms, within 5.5 Å of the defect. On that structure, r²SCAN, the screened hybrid HSE06 and the GGA PBEsol give each one's binding energy as the difference of two total energies (ΔSCF), without and with a whole core hole. Its electron leaves the cell, the valence electrons relax, and the atoms and the other core electrons are held. The hole has no spin, and there is no spin–orbit coupling. Such an energy holds a constant of the PAW file, so only its shift is given, from a reference in the same supercell. Our own code aligns each cell with the perfect one by its far atoms' core levels, and takes out the potential of a charged defect's images, as Kumagai and Oba's point charges (Phys. Rev. B 89, 195205) in the crystal's calculated static permittivity. Bader charges are from critic2, with the smooth valence density summed in the whole density's basins, so they can differ from all-electron ones. The warm-ups start from neutral atoms' density, which in a charged cell draws a harmless warning from VASP's mixer (BRMIX).", "definitions": "A positive shift is to a higher binding energy. It's that between two peaks of one sample, with one Fermi level, in the limit of few defects. A defect that moves the Fermi level also moves all the peaks together, which isn't counted. A charged defect's own potential is counted, with no screening by free carriers or by a nearby defect of the other sign. The initial-state part is from the Kohn–Sham core level in the ground state, and the screening part is the rest, which is negative where the electrons screen the hole better than at the reference. The final state is the one that an SCF with a closed shell reached, and there are no satellites, widths or intensities. Few atoms lie beside a dilute defect, so a shift doesn't show that its peak could be seen. A small v is a vacancy.", "lab_check": "This method missed its lab check, whose mark was a mean miss of 25%. On 36 shifts of a host's atom with one or two known bonds changed, r²SCAN's mean miss was 0.63 eV, or 56% of the measured shifts' mean size (59% in HSE06 and 52% in PBEsol). Of the 34 that were measured at 0.3 eV or more, it gave 33 the right sign and 1 almost no shift, but it gave the smaller shift of Si–H in silicon the wrong sign. All are lines of O, C, Si, Ge or As, so no metal's line was checked, and none was measured at a lone defect in a bulk crystal. They are of the same bond at a surface, at an interface or in a film, where its strain, screening and charge differ. Our shift was too large in 13 of the 14 where our defect was charged (mostly O–H), and too small in 15 of the 22 where it was neutral. On 6 shifts between two forms of a guest, mostly in heavily doped or implanted samples, r²SCAN's mean miss was 2.55 eV (89%), with every sign right. Most of that miss is from two shifts in SiO₂ between forms of opposite charge, which it made about 2.5 times too large.", "known_error": "In our tests in r²SCAN, a cell about twice as large moved 35 shifts at 16 charged defects by a mean 0.02 eV (1.5% of their mean size) and at most 0.08, and 12 shifts at 6 neutral ones by a mean 0.04 eV (6%) and at most 0.15, at a deep defect in silicon. A cutoff of 600 eV with harder PAW files for the light elements moved 20 shifts by a mean 0.01 eV (0.7%). Like atoms' core levels in the perfect cells differ by up to 0.04 eV, and mostly by under 0.01, so a shift of under 0.1 eV means little. Searching 47 defects again, with three times the random moves, found a state that was over 0.1 eV lower at 5 of their 154 stable charges (3%), all in oxides.", "notes": ["Pd's own line isn't given, as this defect is the reference for Pd's other forms in this crystal.", "In our test on one pair of gas molecules, the frozen core of this PAW file for Mg made the Mg 2p shift 13% larger than all-electron ΔSCF's in PySCF."], "lines": [{"line": "O 1s", "atom": "O2", "which": "the O whose bonds the defect changes most, or one of several such, which is on or near a site of its own, 2.0 Å from the nearest part of the defect", "neighbours_in_r²SCAN": "1 Pd at 2.03 Å and 5 Mg at 2.14 to 2.25 Å", "Bader_charge_in_r²SCAN_e": -1.37, "against": "the line of O in the perfect crystal", "note": "With the hole the far atoms feel only part of the charge that they do of a hole in the perfect crystal (66% in r²SCAN and 64% in PBEsol). So some charge may have fallen towards that hole, or another final state may lie close by, and this shift is less sure.", "shift_eV": {"r²SCAN": 1.44, "HSE06": 1.54, "PBEsol": 1.42}, "agreement_between_methods": "The three methods agree on the sign. They span 0.12 eV, or 8% of their mean size.", "parts_in_r²SCAN_eV": {"initial_state": 2.23, "screening": -0.79}, "alignment_and_images_included_in_r²SCAN_eV": 0.77, "reference_sites_in_r²SCAN": [{"neighbours": "6 Mg at 2.10 Å", "Bader_charge_e": -1.67}]}, {"line": "Mg 2p", "atom": "Mg8", "which": "of the Mg at and around the defect, the one with the largest initial-state shift, which is on or near a site of its own, 3.0 Å from the nearest part of the defect", "neighbours_in_r²SCAN": "6 O at 2.06 to 2.14 Å", "Bader_charge_in_r²SCAN_e": 1.67, "against": "the line of Mg in the perfect crystal", "shift_eV": {"r²SCAN": 0.78, "HSE06": 0.8, "PBEsol": 0.75}, "agreement_between_methods": "The three methods agree on the sign. They span 0.05 eV, or 6% of their mean size.", "parts_in_r²SCAN_eV": {"initial_state": 0.82, "screening": -0.04}, "alignment_and_images_included_in_r²SCAN_eV": 0.75, "reference_sites_in_r²SCAN": [{"neighbours": "6 O at 2.10 Å", "Bader_charge_e": 1.67}]}], "structure_in_r²SCAN": {"shape": "One Pd lies on a 6-fold site of Mg, with 6 O at 2.03 Å.", "largest_force_eV_per_Å": 0.02, "nearest_and_most_shifted_atoms": {"columns": "atom, x, y and z (Å from the defect's middle), Bader charge (e), and initial-state shift (eV; Mg 2p and O 1s) from its own site in the perfect crystal, or for one of the defect's own atoms from its reference", "rows": ["Pd1 0.000 0.000 0.000 +1.31 –", "O2 0.000 0.000 -2.030 -1.37 +2.23", "O3 2.030 0.000 0.001 -1.37 +2.22", "O4 -2.030 0.000 0.000 -1.37 +2.22", "O5 0.000 2.031 0.000 -1.37 +2.22", "O6 0.000 0.000 2.031 -1.37 +2.22", "O7 0.000 -2.031 0.000 -1.37 +2.22", "Mg8 2.136 0.000 -2.136 +1.67 +0.82", "Mg9 -2.136 0.000 -2.136 +1.67 +0.82", "Mg10 2.136 0.000 2.136 +1.67 +0.82", "Mg11 -2.136 0.000 2.137 +1.67 +0.82", "Mg12 0.000 -2.138 -2.137 +1.67 +0.82", "Mg13 2.137 -2.138 0.000 +1.67 +0.81", "Mg14 -2.137 -2.138 0.000 +1.67 +0.81", "Mg15 0.000 2.139 -2.137 +1.67 +0.82", "Mg16 0.000 -2.138 2.138 +1.67 +0.81"]}, "primitive_cell_Å": ["2.1019 -2.1019 0.0000", "-2.1019 0.0000 -2.1019", "2.1019 2.1019 0.0000"], "supercell_matrix": [[1, 4, 5], [-1, -2, 3], [3, -2, -1]], "nearest_image_Å": 12.6}, "run_times": ["r²SCAN relaxation in VASP, with core levels and a triplet's single point (160 atoms): 427 s on 16 vCPUs (AMD EPYC).", "r²SCAN relaxation of the perfect cell in VASP, with core levels and Bader charges (160 atoms): 262 s on 16 vCPUs (AMD EPYC).", "r²SCAN single point in VASP, and its Bader charges in critic2, 2 runs (160 atoms): 300 to 338 s each on 16 vCPUs (AMD EPYC, Intel Xeon).", "r²SCAN single points without a core hole and with each, in VASP, from a semilocal warm-up, 3 runs (160 atoms): 244 to 660 s each on 16 vCPUs (AMD EPYC).", "HSE06 single point without a core hole, in VASP, from a semilocal warm-up, 2 runs (160 atoms): 462 to 823 s each on 16 vCPUs (AMD EPYC, Intel Xeon).", "HSE06 single point with a core hole, in VASP, from a semilocal warm-up, 4 runs (160 atoms): 389 to 730 s each on 16 vCPUs (AMD EPYC, Intel Xeon).", "PBEsol single points without a core hole and with each, in VASP, from a semilocal warm-up, 3 runs (160 atoms): 115 to 277 s each on 16 vCPUs (AMD EPYC).", "PBEsol single point without a core hole, in VASP, from a semilocal warm-up (160 atoms): 59 s on 16 vCPUs (AMD EPYC)."]}